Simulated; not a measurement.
{"formula": "DyPtSi", "space_group": "Pnma", "property": "Bader charges", "method": {"name": "r²SCAN, with Bader's analysis of the density", "program": "our DFT code", "known_error": "In our tests on ten compounds of lanthanides with 4f in the core, our DFT code's charge on the lanthanide was 0.03 to 0.08 e higher than VASP's, and no other element's differed by more."}, "notes": ["A Bader charge is not an oxidation state: in a salt it's usually smaller, and in an alloy it also counts how the atoms share the space.", "Our own script averages the atoms' charges, and gives any maximum of the density on a bond between two like atoms of a non-metal or metalloid to those atoms.", "Electrons between the atoms, as in an electride, count as an atom's unless the density has a maximum there.", "The values leave out spin–orbit coupling.", "The remaining notes are on the crystal's structure and ground state.", "A real form can lie above another if it is made at high pressure or temperature. DFT can also misrank two forms, as r²SCAN puts rutile above anatase, and hcp Co above bcc.", "Dy is calculated as trivalent, with its 4f electrons held in the core, so their moment and levels are left out. Its PAW file is pslibrary's, regenerated with an added f projector that was set by agreement with VASP.", "The ground state's values with spin–orbit coupling are our DFT code's without it, plus the changes that VASP finds in r²SCAN, since our DFT code can't add it with our PAW files that hold 4f electrons in the core."], "values": {"mean_charges_e": {"Dy": 1.67, "Pt": -1.73, "Si": 0.06}, "mean_basin_volumes_Å3": {"Dy": 15.4, "Pt": 24.4, "Si": 15.7}}, "structure": {"cell": {"a": 7, "b": 4.27, "c": 7.426}, "sites": [["Dy", "4c", -0.0039, 0.25, 0.2011], ["Pt", "4c", 0.1998, 0.25, 0.585], ["Si", "4c", 0.3136, 0.25, 0.9122]], "relaxed_in": "r²SCAN", "starting_structure": "a measured one from the Crystallography Open Database"}, "ground_state": {"method": "r²SCAN", "program": "our DFT code", "energy_above_hull_meV_per_atom": 9, "magnetic_order_without_4f_moments": "none"}, "notes_on_the_results": {"notes": ["The remaining notes are on the crystal's structure and ground state.", "The crystal lies 9 meV per atom above another structure of this formula, one from Alexandria in space group Imm2."]}, "run_times": {"this_property": ["Our DFT code, r²SCAN single point with Bader charges (12 atoms, 400 k-points): 15 s on 16 vCPUs (AMD EPYC)."]}}